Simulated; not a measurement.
{"formula": "Ag2CuIn", "space_group": "I-4m2", "property": "optical response and colour of a metal", "method": {"name": "r²SCAN", "program": "dft", "known_error": "In our tests on 21 metals, its reflectance near 633 nm missed the measured one by 4 percentage points in the median, but by 19 to 28 in copper, TiN and AuAl₂, and in an earlier test by 38 in VN."}, "notes": ["The spectrum is that of independent particles, without local fields or spin–orbit coupling. The free electrons' damping isn't calculated, but taken as 0.1 eV. The transitions between bands are smeared by 0.1 eV, and their lifetimes, which would smooth peaks and dips, are left out.", "A reflectance is a flat surface's at normal incidence, and the colour is that of its mirror reflection in daylight. They and ε are means over polarisations. The film is free-standing and has that mean ε, and the sunlight is AM1.5G. The sphere is far smaller than the wavelength, and a value for a range is a mean over photon energy. The dip is the lowest clear local minimum from 390 to 750 nm, and its place is only rough.", "r²SCAN puts the filled d bands of Ag and Cu too high, so any transitions from them begin too low, in a true metal by some tenths of an eV.", "The lowest plasmon is taken as the first energy at which ε₁ rises through zero with an ε₂ under 2, or under 5 if that zero is sharp. The strongest peak of energy loss can lie far higher. Over 8 eV ε₁ often grazes zero, so the plasmon can be many eV wide, and another zero could have counted. Its energy hasn't been tested against measurement."], "values": {"unscreened_plasma_energy_of_free_electrons_eV": 8.84, "least_unscreened_plasma_energy_over_polarisations_eV": 8.79, "polarisation_of_plasmon_and_onset": "none, as they are those of the mean ε", "lowest_plasmon_eV": 8.91, "interband_onset_eV": null, "reflectance_percent": {"450 nm": 59, "550 nm": 64, "633 nm": 74, "650 nm": 76}, "permittivity_at_633_nm": {"ε1": -12, "ε2": 8.6}, "dip_in_reflectance": {"wavelength_nm": 450, "reflectance_percent": 59}, "interband_ε2": {"0.5 eV": 30, "0.75 eV": 12, "1 eV": 7.5, "1.25 eV": 4.8, "1.5 eV": 3.9, "2 eV": 7.8, "3 eV": 9.3, "5 eV": 3.8}, "plasmonic_quality_−ε1/ε2_at_633_nm": 1.4, "colour_CIELAB": {"L*": 85, "a*": 3, "b*": 5, "C*": 6}, "sunlight_absorbed_by_an_opaque_piece_percent": 20, "daylight_through_a_10_nm_film_percent": 35, "width_of_hyperbolic_range_eV": 0.0, "absorption_of_a_small_sphere_in_water_um2_per_um3": {"400 to 700 nm": 21, "700 to 1350 nm": 1.8}, "mean_interband_ε2_from_800_to_2500_nm": 9.7}, "structure": {"cell": {"a": 4.154, "c": 7.827}, "sites": [["Ag", "2a", 0, 0, 0], ["Ag", "2c", 0, 0.5, 0.25], ["Cu", "2b", 0, 0, 0.5], ["In", "2d", 0, 0.5, 0.75]], "relaxed_in": "r²SCAN", "starting_structure": "a calculated one from the Alexandria database"}, "ground_state": {"method": "r²SCAN", "program": "dft", "energy_above_hull_meV_per_atom": 73, "magnetic_order": "none"}, "notes_on_the_results": {"notes": ["The free electrons' plasma energy is 8.84 eV (8.8 across c and 9.0 along c). With the transitions between bands, the lowest plasmon lies at 8.91 eV, where the mean ε₁ rises through zero and ε₂, with the free electrons' part, is 1.9.", "Up to 8 eV, the mean ε₂ of the transitions between bands has a local peak of 9.8 at 2.8 eV. It is already over 1 at 0.3 eV, the lowest energy that is looked at, so no onset is given. A clear window, in which it stays under 1 just above the plasmon, is looked for only where the plasmon lies under 5 eV.", "The absorption of a small sphere of it in water has no strong, clear peak between 0.5 and 5 eV, but rises to 129 μm² per μm³ by 5 eV. The sphere's plasmon needs ε₁ near −3.5 and a small ε₂.", "The remaining notes are on the crystal's structure and ground state.", "The crystal's relaxation began in space group Imm2 with 4 atoms in the primitive cell, and ended within 0.03 Å of the higher symmetry of space group I-4m2."]}, "run_times": {"this_property": ["r²SCAN single point with independent-particle optics (4 atoms, 864 k-points, 57 bands, k·p interpolation between the k-points): 34 s on 4 vCPUs (Intel Xeon)."]}}